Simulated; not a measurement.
{"formula": "Sc6RuSn2", "space_group": "P-62m", "property": "magnetic ordering temperature, exchange couplings and magnons", "method": {"name": "r²SCAN linear response, with a classical Monte Carlo", "program": "The DFT code and UppASD 6.0.2"}, "notes": ["The spins are turned slightly, with all the electrons free to relax, and the energy is mapped on E = −Σ J e·e over pairs of unit vectors, so a positive J favours parallel spins.", "The Curie–Weiss temperature is much rougher than an ordering temperature, and can have the wrong sign where couplings compete.", "A coupling's neighbours are the number of such pairs that an atom of its first site has, on average.", "An element's sites are numbered as they come in the structure.", "The values leave out spin–orbit coupling."], "caution": "Some of these results are doubtful; see the notes after them.", "values": {"curie_temperature_K": 30, "mean_field_temperature_K": 40, "curie_weiss_temperature_K": 36, "model_keeps_the_order": true, "magnon_bandwidth_meV": 159, "mean_spins_with_what_they_induce_μB": {"Sc1": 0.21, "Sc2": 0.14, "Ru": 0.07}, "chief_couplings": [{"pair": "Sc2–Ru", "distance_Å": 2.7, "neighbours": 2, "spins": "opposed", "J_meV": -0.66}, {"pair": "Sc1–Ru", "distance_Å": 3.05, "neighbours": 1, "spins": "opposed", "J_meV": -0.83}, {"pair": "Sc2–Sc2", "distance_Å": 3.16, "neighbours": 2, "spins": "parallel", "J_meV": 0.37}, {"pair": "Sc1–Sc2", "distance_Å": 3.32, "neighbours": 4, "spins": "parallel", "J_meV": 0.64}, {"pair": "Sc1–Sc2", "distance_Å": 3.43, "neighbours": 2, "spins": "parallel", "J_meV": 0.96}, {"pair": "Sc1–Sc1", "distance_Å": 3.99, "neighbours": 2, "spins": "parallel", "J_meV": 1.3}, {"pair": "Sc1–Sc1", "distance_Å": 4.06, "neighbours": 4, "spins": "parallel", "J_meV": 0.96}, {"pair": "Sc1–Sc1", "distance_Å": 5.28, "neighbours": 2, "spins": "parallel", "J_meV": -0.99}]}, "structure": {"cell": {"a": 7.662, "c": 3.987}, "sites": [["Sc", "3f", 0.3982, 0, 0], ["Sc", "3g", 0.7622, 0, 0.5], ["Ru", "1a", 0, 0, 0], ["Sn", "2d", "1/3", "2/3", 0.5]], "relaxed_in": "r²SCAN", "starting_structure": "a calculated one from the Alexandria database"}, "ground_state": {"method": "r²SCAN", "program": "dft", "energy_above_hull_meV_per_atom": 32, "magnetic_order": "ferromagnetic"}, "notes_on_the_results": {"notes": ["No d or f shell in it has a moment of over 0.25 μB, so the model takes the atoms with the largest moments for its spins. Such moments needn't act as rigid spins, so its temperatures may be far off.", "In this calculation it is a metal.", "All of one atom's couplings add up to: Sc1 +12.3, Sc2 +7.97, Ru +3.91 meV. In such a sum each counts as positive where it favours this order. The model fades them out between 12 and 24 Å, and each sum is of the faded ones, though the chief couplings are given whole. In the model, parallel spins lie 1.2 meV per spin above this order, with the structure held.", "In the model this order is stable against every small turn, so no spiral, canting or other order lies lower.", "Near its ordering temperature its more weakly coupled spins have lost most of their order, which loosens the ties among the rest. So that temperature is from a second Monte Carlo, on a larger sample that is shaped for the stiffness left there. It is only an estimate, and may be the temperature at which the order spreads across one of that sample's layers. Moments this small change their size as they turn, which the model leaves out, so the temperatures may be wrong by a factor of two or more. Couplings that oppose this order cancel 36% of those that favour it. The Monte Carlo's figure is sensitive to errors in that share. In a ferrimagnet the Curie–Weiss temperature describes only the susceptibility far above the transition, and says little about the transition itself.", "The magnons are from linear spin-wave theory without anisotropy, and the stiffness D of ħω = Dq² is 474 meV Å², the geometric mean of three principal values that run from 310 to 1100. That is an exchange stiffness A of 0.92 pJ/m. But the long waves depend too much on distant couplings for that to be given as a value. The higher magnons would be broadened by the electrons' spin flips. The model holds these small moments at a fixed size, so its magnons may be far off.", "The response is on a k-mesh of 637 points, with a smearing of 0.1 eV.", "A metal's distant couplings converge slowly. In our test on 142 metals of up to 16 atoms, by the force theorem, a k-mesh 1.5 times as fine, with the couplings faded out by 36 Å, changed the mean-field temperature by a median 1%. It changed those stiffnesses and magnon speeds that we would give as values by a median 3%, and one in ten by over 14%, and it reversed the order's stability against small turns in 9 of the metals.", "The remaining notes are on the crystal's structure and ground state.", "DFT often gives a metal weak moments that the real one lacks, so this one's may not be real."]}, "run_times": {"this_property": ["r²SCAN single point (9 atoms, 112 k-points, spin-polarised, light settings): 25 s on 4 vCPUs (AMD EPYC).", "r²SCAN single point with exchange couplings (9 atoms, 637 k-points, spin-polarised): 20 min on 60 vCPUs (Intel Xeon).", "UppASD, classical Heisenberg Monte Carlo temperature scan with the model's ground state and spin waves (7 spins and 7,050 couplings per cell, supercells of some thousands of spins): 5.2 min on 4 vCPUs (AMD EPYC).", "UppASD, classical Heisenberg Monte Carlo temperature scan on a larger sample (a supercell of some tens of thousands of spins): 7.3 min on 16 vCPUs (AMD EPYC).", "Together these used 23 vCPU-hours."]}}